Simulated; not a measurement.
{"formula": "Sn2BiTe", "space_group": "I4_1/amd", "property": "electric field gradients and quadrupole couplings", "method": {"name": "r²SCAN+rVV10", "program": "dft", "known_error": "In our tests on 74 crystals, 83 quadrupole couplings of various elements lay typically 10% from the measured ones, and within 25% four times in five, though small ones can be far off."}, "notes": ["The gradients are for atoms at rest. Vzz is the tensor's principal value of largest size. A coupling is the size of eQVzz/h, for the isotope's tabulated quadrupole moment Q (Stone, IAEA, INDC(NDS)-0833, 2021, and for Bi arXiv:2503.19488). The gradients are calculated with harder PAW data than usual, which can change the gradients at elements other than Bi by about a tenth.", "Spin–orbit coupling is left out, which can move the gradients at and beside Sn, Bi and Te. In our tests it moved some heavy elements' by next to nothing, and Bi's in Bi₂Se₃ by over half."], "caution": "Some of these results are doubtful; see the notes after them.", "values": {"sites": {"Sn": {"Vzz_1e21_V_per_m2": 11.2, "asymmetry": 0.97}, "Bi": {"Vzz_1e21_V_per_m2": -17.3, "asymmetry": 0.0, "Vzz_axis": "along c (towards a neighbouring Sn)", "isotope": "209Bi", "quadrupole_coupling_size_MHz": 177, "highest_NQR_line_MHz": 29.5}, "Te": {"Vzz_1e21_V_per_m2": 0.81, "asymmetry": 0.0}}}, "structure": {"origin_choice": 2, "cell": {"a": 6.268, "c": 12.63}, "sites": [["Sn", "8e", 0, 0.25, 0.1235], ["Bi", "4a", 0, 0.75, 0.125], ["Te", "4b", 0, 0.25, 0.375]], "relaxed_in": "r²SCAN+rVV10", "starting_structure": "a calculated one from the Alexandria database"}, "ground_state": {"method": "r²SCAN+rVV10", "program": "dft", "energy_above_hull_meV_per_atom": 63, "magnetic_order": "none"}, "notes_on_the_results": {"notes": ["By Löwdin's projections, Bi's p orbital along the axis of Vzz holds 1.13 electrons, and the two across it 1.06 each on average. These counts move charge from anions to cations, so they compare only between sites with like neighbours, and to about 0.03 electron. In our tests an imbalance of under 0.2 electron followed the gradient poorly.", "At Sn and Te, a coarser mesh of k-points may change the gradient by up to a quarter, or by 0.04 × 10²¹ V/m² where it is small.", "Where the asymmetry is near 1, Vzz's sign and axis say little.", "The remaining notes are on the crystal's structure and ground state.", "The crystal's relaxation began in space group Pmna with 16 atoms in the primitive cell, and ended within 0.03 Å of the higher symmetry of space group I4_1/amd."]}, "run_times": {"this_property": ["r²SCAN+rVV10 single point with electric field gradients, 2 runs (8 atoms, 800 eV cutoff): 33 s (800 k-points) and 48 s (1,600 k-points) on 16 vCPUs (Intel Xeon).", "r²SCAN+rVV10 single point (8 atoms, 392 k-points): 29 s on 4 vCPUs (Intel Xeon).", "Together these used 24 vCPU-minutes."]}}